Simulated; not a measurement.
{"layers_of": "ScCp", "formula": "ScC5H5", "series": "Only the coverage changes.", "abbreviations": {"Cp": "cyclopentadienyl, C5H5"}, "face": "ScSi(010)", "about": "Part of a network of reactions for the thermal atomic layer deposition of ScSi on itself. The slab was cut from the crystal at rev-vdW-DF2's lattice (a = 3.975, b = 9.870, c = 3.658 Å), and is 7.6 Å thick, with its lowest 50% of atoms held and Sc and Si outermost. In rev-vdW-DF2 it had the lowest surface energy of 26 endings of 9 low-index faces that aren't polar, each in its smallest cell, at chemical potentials midway between those of the film's equilibria with its two neighbouring solids. In rev-vdW-DF2's tests of this slab with Cl, CO and an adatom, a finer k-mesh than the energies' moved an energy of adsorption by up to 0.01 eV (0.6%), a wider cell (where the site was the same) by 0.007 eV (0.3%), and more held layers by 0.02 eV (1.1%), where the percentages are of those energies' mean size. Its low work function can bring the program's warning of density in the vacuum, but 7.5 Å more vacuum moved the energies of HN(CH₃)₂, CH₃ and Br by at most 0.001 eV (0.1% of their binding).", "method": "Plane-wave PAW DFT in our DFT code. rev-vdW-DF2 made the structures and vibrations, from starts that learned potentials proposed, and r²SCAN+rVV10, optB88-vdW and RPBE are single points on those structures. optB88-vdW is close kin to rev-vdW-DF2, so their agreement shows little. RPBE has no dispersion, so it binds large fragments too weakly, to the slab and to each other. A star marks what is adsorbed. Energies are electronic, with no zero-point energy unless they say so. PET-MAD ran with D3 dispersion. The slab is Sc44Si44, with its lowest 44 atoms held, in a cell of 1.60 nm² by 27.5 Å, with a dipole correction. Its k-mesh is 2×2 shifted for structures and 2×2 shifted for energies, which are extrapolated from a Gaussian smearing of 0.2 eV. Each energy had a search for lower electronic states. rev-vdW-DF2's also tested for a magnet, and the other methods have spin only where it found one. Each layer is the lowest that was found with every copy whole and touching the slab, and with no atom of the slab over about 1.8 Å from its site. It has to repeat with the cell, so an order that doesn't fit is missed. Copies may not come within bonding distance, of about 1.25 single bonds, except by metal, Si or B atoms, or as bare P. Nothing here tests a layer against breaking up, or against a compound of the film. The cell holds only a few copies, and some counts can't pack evenly in it. So where the binding jumps, and by how much, depends on the cell as well as on the ligand. ", "known_errors": ["Against 9 binding energies of H, O and small molecules on Ru, Rh and Ir, derived from measurements, the mean absolute error was 0.33 eV (29% of the mean size) in rev-vdW-DF2, 0.49 (43%) in r²SCAN+rVV10, 0.33 (29%) in optB88-vdW and 0.29 (25%) in RPBE. In rev-vdW-DF2, all of them were too strong. RPBE's error is mostly that of NH₃ and two alkanes, which it binds too weakly or not at all. In rev-vdW-DF2, 7 differences between them of over 0.2 eV (0.61 on average) were 25% off, and 100% had the right sign. So rev-vdW-DF2 missed our pass mark (0.2 eV and 25%, with differences under 50% off and 85% right in sign). Trends between faces are barely tested. No measured case had a halogen, a precursor or a large ligand, or was on Mo or a compound.", "Against the 7 densest layers seen in vacuum on Ru and Rh, the mean absolute error was 0.10 of a layer (17% of the mean size) in rev-vdW-DF2, 0.14 (23%) in r²SCAN+rVV10, 0.10 (17%) in optB88-vdW and 0.08 (14%) in RPBE. Ours end where one more molecule binds by under 30 kT, partly at assumed temperatures, and Cl's and Br's were 56% and 31% too dense in rev-vdW-DF2, though slow sticking may limit the measured ones. Against 2 measured falls of binding with coverage on Ru, the mean absolute error was 0.18 eV (41% of the mean size) in rev-vdW-DF2, 0.15 (34%) in r²SCAN+rVV10, 0.18 (40%) in optB88-vdW and 0.07 (16%) in RPBE. So rev-vdW-DF2 met our pass mark (20% in the layers, and 0.2 eV and 50% in the falls). No measured case was of a large ligand, or on Mo or a compound.", "For 42 random fragments and faces, a search twice as long from another seed differed by 0.010 eV a copy on average over 216 counts (4% of their mean change with coverage), and 0.24 at worst, where no atom of the slab had moved by over 0.8 Å. Where one had, it was 0.037 eV a copy on average over 69 counts (11% of their mean change with coverage), and 0.23 at worst.", "In 54 random cases with no spin in the narrower cells, VASP's r²SCAN+rVV10 gave the changes in a copy's mean energy with coverage within 0.011 eV of this program's on average (2.4% of their mean size), and 0.05 eV at worst."], "search": "At each count the learned potential PET-MAD began 80 to 112 relaxations, of ordered and random arrangements and of changes to the lowest. Another learned potential also ranked the lowest, with short anneals. DFT relaxed up to 5 of each count, and a lower one may exist.", "reaction": "Sc(solid) + 5 CH4(g) → Sc(Cp)* + 7.5 H2(g)", "how_to_read": "A further copy's energy is the mean for those added since the row before. Structures have z from the clean slab's highest atom, and leave out H. Distances between copies leave out H.", "clean_face_in_rev-vdW-DF2": {"sides_Å": [[13.55, 0.0], [-4.03, 11.8]], "repeats_of_its_smallest_cell": 11, "work_function_eV": 2.94, "highest_atoms_Å": "Si 5.81 9.12 -2.07; Si 8.15 5.90 -2.07; Si 10.48 2.68 -2.07; Si 0.52 10.20 -2.07; Si 2.85 6.98 -2.07; Si 5.18 3.76 -2.07; Si 7.52 0.54 -2.07; Si -2.44 8.05 -2.07; Si -0.11 4.83 -2.07; Si 2.22 1.61 -2.07; Si 8.78 11.27 -2.07; Si 4.33 8.05 -0.40; Si 6.67 4.83 -0.40; Si 9.00 1.61 -0.40; Si -0.96 9.12 -0.40; Si 1.37 5.90 -0.40; Si 3.70 2.68 -0.40; Si 2.00 11.27 -0.40; Si 9.63 6.98 -0.40; Si 11.96 3.76 -0.40; Si 0.74 0.54 -0.40; Si 7.30 10.19 -0.40; Sc 6.98 7.51 0.00; Sc 9.31 4.29 0.00; Sc 11.65 1.07 0.00; Sc 1.69 8.59 0.00; Sc 4.02 5.37 0.00; Sc 6.35 2.15 0.00; Sc 4.65 10.73 0.00; Sc -1.28 6.44 0.00; Sc 1.06 3.22 0.00; Sc 3.39 0.00 0.00; Sc 9.94 9.66 0.00"}, "layers": [{"copies": 1, "per_nm²": 0.6, "each_further_copy_eV": {"rev-vdW-DF2": 4.54, "r²SCAN+rVV10": 5.07, "optB88-vdW": 4.45, "RPBE": 5.86, "range": "1.41 eV, 28% of their mean size (0.62 eV without RPBE)", "signs": "agree"}, "in_rev-vdW-DF2": {"copies_by_their_bonds": {"C to 1 Sc (×2); H to 1 Sc (×2); Sc to 4 Sc and 1 Si": 1}, "bonds_to_the_slab_Å": {"C–Sc": "2.73", "H–Sc": "2.29", "Sc–Sc": "3.31 to 3.42", "Sc–Si": "2.59"}, "mean_bader_charge_e": 0.05, "work_function_eV": 3.01, "moment_of_the_cell_μB": 0.01, "largest_move_of_a_slab_atom_Å": 0.09, "structure_Å": "Sc 1.94 11.36 2.10; C 2.69 9.09 2.57; C 1.88 9.47 3.68; C 2.52 10.54 4.36; C 3.73 10.83 3.69; C 3.86 9.95 2.58"}}, {"copies": 2, "per_nm²": 1.3, "each_further_copy_eV": {"rev-vdW-DF2": 3.57, "r²SCAN+rVV10": 4.33, "optB88-vdW": 3.48, "RPBE": 5.02, "range": "1.54 eV, 38% of their mean size (0.85 eV without RPBE)", "signs": "agree"}, "mean_of_all_copies_eV": {"rev-vdW-DF2": 4.05, "r²SCAN+rVV10": 4.7, "optB88-vdW": 3.97, "RPBE": 5.44}, "in_rev-vdW-DF2": {"copies_by_their_bonds": {"C to 1 Sc (×2); H to 1 Sc; Sc to 4 Sc and 1 Si": 1, "C to 1 Sc (×2); H to 1 Sc (×2); Sc to 4 Sc and 1 Si": 1}, "bonds_to_the_slab_Å": {"C–Sc": "2.75 to 2.77", "H–Sc": "2.29 to 2.30", "Sc–Sc": "3.25 to 3.47", "Sc–Si": "2.61"}, "to_the_nearest_other_copy_Å": "3.59", "contacts_of_bonding_length_between_copies": {"Sc–Sc": 1}, "work_function_eV": 3.01, "largest_move_of_a_slab_atom_Å": 0.1, "structure_Å": "Sc 10.14 12.50 2.09; C 10.89 10.21 2.60; C 10.07 10.61 3.70; C 10.71 11.68 4.37; C 11.94 11.95 3.71; C 12.07 11.06 2.61; Sc -1.48 3.60 2.09; C -1.42 5.49 3.70; C -2.06 4.42 4.37; C -3.28 4.14 3.71; C -3.41 5.04 2.60; C -2.23 5.88 2.60"}}, {"copies": 3, "per_nm²": 1.9, "each_further_copy_eV": {"rev-vdW-DF2": 3.73, "r²SCAN+rVV10": 4.18, "optB88-vdW": 3.61, "RPBE": 5.15, "range": "1.54 eV, 37% of their mean size (0.57 eV without RPBE)", "signs": "agree"}, "mean_of_all_copies_eV": {"rev-vdW-DF2": 3.94, "r²SCAN+rVV10": 4.53, "optB88-vdW": 3.85, "RPBE": 5.34}, "in_rev-vdW-DF2": {"copies_by_their_bonds": {"C to 1 Sc; H to 1 Sc; Sc to 4 Sc and 1 Si": 1, "C to 1 Sc; H to 1 Sc; Sc to 3 Sc and 1 Si": 1, "C to 1 Sc; Sc to 4 Sc and 1 Si": 1}, "bonds_to_the_slab_Å": {"C–Sc": "2.65 to 2.75", "H–Sc": "2.26", "Sc–Sc": "3.13 to 3.63", "Sc–Si": "2.62 to 2.70"}, "to_the_nearest_other_copy_Å": "2.86 to 3.44", "contacts_of_bonding_length_between_copies": {"Sc–Sc": 2}, "work_function_eV": 3.01, "moment_of_the_cell_μB": 1.12, "largest_move_of_a_slab_atom_Å": 0.15, "structure_Å": "Sc 6.41 4.95 2.07; C 7.04 2.63 2.57; C 6.23 3.04 3.68; C 6.92 4.08 4.37; C 8.14 4.33 3.72; C 8.24 3.45 2.59; Sc 3.76 3.14 2.23; C 1.85 3.93 3.62; C 2.76 3.32 4.51; C 2.81 1.93 4.20; C 1.92 1.68 3.13; C 1.34 2.93 2.75; Sc 4.32 7.69 2.09; C 3.63 10.00 2.70; C 4.43 9.51 3.78; C 3.74 8.43 4.39; C 2.51 8.24 3.71; C 2.44 9.20 2.65"}}, {"copies": 4, "per_nm²": 2.5, "each_further_copy_eV": {"rev-vdW-DF2": 3.52, "r²SCAN+rVV10": 4.23, "optB88-vdW": 3.36, "RPBE": 4.8, "range": "1.44 eV, 36% of their mean size (0.87 eV without RPBE)", "signs": "agree"}, "mean_of_all_copies_eV": {"rev-vdW-DF2": 3.84, "r²SCAN+rVV10": 4.45, "optB88-vdW": 3.73, "RPBE": 5.21}, "in_rev-vdW-DF2": {"copies_by_their_bonds": {"C to 1 Sc; H to 1 Sc; Sc to 4 Sc and 1 Si": 2, "C to 1 Sc; Sc to 4 Sc and 1 Si": 2}, "bonds_to_the_slab_Å": {"C–Sc": "2.72 to 2.74", "H–Sc": "2.25", "Sc–Sc": "3.21 to 3.52", "Sc–Si": "2.66"}, "to_the_nearest_other_copy_Å": "3.51", "contacts_of_bonding_length_between_copies": {"Sc–Sc": 4}, "work_function_eV": 3.28, "largest_move_of_a_slab_atom_Å": 0.13, "structure_Å": "Sc -0.79 9.01 2.15; C -1.52 10.00 4.32; C -1.84 8.62 4.37; C -2.86 8.37 3.42; C -3.16 9.60 2.77; C -2.33 10.62 3.34; Sc 1.31 6.10 2.14; C 1.52 3.64 2.76; C 0.18 4.01 3.09; C 0.25 5.00 4.10; C 1.61 5.22 4.43; C 2.41 4.39 3.59; Sc 4.16 8.16 2.15; C 6.53 7.56 2.77; C 5.70 6.55 3.34; C 4.89 7.17 4.32; C 5.22 8.55 4.37; C 6.24 8.80 3.42; Sc 6.09 -0.74 2.14; C 7.16 0.37 4.10; C 5.79 0.15 4.43; C 5.00 0.97 3.59; C 5.88 1.73 2.76; C 7.22 1.36 3.09"}}, {"copies": 5, "per_nm²": 3.1, "each_further_copy_eV": {"rev-vdW-DF2": 3.68, "r²SCAN+rVV10": 4.32, "optB88-vdW": 3.57, "RPBE": 5.65, "range": "2.08 eV, 48% of their mean size (0.75 eV without RPBE)", "signs": "agree"}, "mean_of_all_copies_eV": {"rev-vdW-DF2": 3.81, "r²SCAN+rVV10": 4.43, "optB88-vdW": 3.69, "RPBE": 5.29}, "in_rev-vdW-DF2": {"copies_by_their_bonds": {"C to 1 Sc; H to 1 Sc; Sc to 4 Sc and 1 Si": 3, "C to 1 Sc; H to 1 Sc; Sc to 3 Sc and 1 Si": 1, "C to 1 Sc; Sc to 4 Sc and 1 Si": 1}, "bonds_to_the_slab_Å": {"C–Sc": "2.67 to 2.77", "H–Sc": "2.23 to 2.29", "Sc–Sc": "3.13 to 3.66", "Sc–Si": "2.65 to 2.69"}, "to_the_nearest_other_copy_Å": "2.70 to 3.52", "contacts_of_bonding_length_between_copies": {"C–Sc": 1, "Sc–Sc": 4}, "work_function_eV": 3.15, "largest_move_of_a_slab_atom_Å": 0.14, "structure_Å": "Sc 1.99 11.78 2.23; C 0.37 10.08 3.02; C -0.36 11.27 2.69; C 0.01 12.27 3.64; C 0.97 11.72 4.51; C 1.19 10.37 4.13; Sc -1.79 3.85 2.17; C 0.50 4.67 3.01; C 0.59 3.26 2.84; C -0.31 2.65 3.77; C -0.95 3.69 4.49; C -0.47 4.93 4.00; Sc 9.66 6.72 2.16; C 10.07 7.64 4.43; C 8.66 7.68 4.24; C 8.38 8.62 3.22; C 9.62 9.17 2.77; C 10.66 8.56 3.54; Sc 6.69 4.49 2.16; C 4.50 5.66 2.73; C 5.53 6.23 3.54; C 5.99 5.21 4.42; C 5.26 4.02 4.14; C 4.33 4.30 3.12; Sc 8.83 1.76 2.10; C 8.45 -0.36 3.37; C 8.84 0.61 4.34; C 10.17 1.00 4.08; C 10.65 0.26 2.96; C 9.59 -0.60 2.53"}}, {"copies": 6, "per_nm²": 3.8, "each_further_copy_eV": {"rev-vdW-DF2": 4.07, "r²SCAN+rVV10": 4.66, "optB88-vdW": 4.02, "RPBE": 6.65, "range": "2.63 eV, 54% of their mean size (0.64 eV without RPBE)", "signs": "agree"}, "mean_of_all_copies_eV": {"rev-vdW-DF2": 3.85, "r²SCAN+rVV10": 4.47, "optB88-vdW": 3.75, "RPBE": 5.52}, "in_rev-vdW-DF2": {"copies_by_their_bonds": {"C to 1 Sc; Sc to 4 Sc and 1 Si": 2, "C to 1 Sc; H to 1 Sc; Sc to 3 Sc and 1 Si": 2, "C to 1 Sc; H to 1 Sc; Sc to 4 Sc and 1 Si": 2}, "bonds_to_the_slab_Å": {"C–Sc": "2.58 to 2.72", "H–Sc": "2.15 to 2.27", "Sc–Sc": "3.10 to 3.71", "Sc–Si": "2.66 to 2.72"}, "to_the_nearest_other_copy_Å": "2.55 to 2.89", "contacts_of_bonding_length_between_copies": {"H–Sc": 2, "C–Sc": 2, "Sc–Sc": 5}, "work_function_eV": 2.88, "largest_move_of_a_slab_atom_Å": 0.15, "structure_Å": "Sc 6.67 4.56 2.16; C 4.63 6.02 2.67; C 5.71 6.49 3.45; C 6.06 5.48 4.38; C 5.19 4.38 4.20; C 4.30 4.70 3.12; Sc 4.10 2.32 2.25; C 1.86 1.68 2.90; C 2.45 2.19 4.09; C 3.47 1.30 4.49; C 3.52 0.24 3.55; C 2.53 0.47 2.56; Sc 9.69 6.98 2.23; C 10.36 9.13 3.48; C 9.78 8.28 4.45; C 8.42 8.08 4.13; C 8.14 8.81 2.95; C 9.35 9.46 2.53; Sc 1.94 11.26 2.23; C 1.27 9.12 3.48; C 1.85 9.96 4.45; C 3.21 10.16 4.13; C 3.50 9.44 2.95; C 2.29 8.79 2.53; Sc -1.99 4.12 2.25; C -1.36 5.14 4.49; C -1.41 6.21 3.56; C -0.42 5.98 2.56; C 0.26 4.76 2.89; C -0.33 4.25 4.09; Sc 8.99 1.88 2.16; C 11.04 0.42 2.67; C 9.95 -0.05 3.45; C 9.60 0.96 4.39; C 10.47 2.06 4.20; C 11.36 1.74 3.13"}}, {"copies": 7, "per_nm²": 4.4, "each_further_copy_eV": {"rev-vdW-DF2": 4.79, "r²SCAN+rVV10": 5.46, "optB88-vdW": 4.66, "RPBE": 7.2, "range": "2.54 eV, 46% of their mean size (0.80 eV without RPBE)", "signs": "agree"}, "mean_of_all_copies_eV": {"rev-vdW-DF2": 3.98, "r²SCAN+rVV10": 4.61, "optB88-vdW": 3.88, "RPBE": 5.76}, "in_rev-vdW-DF2": {"copies_by_their_bonds": {"C to 1 Sc; H to 1 Sc; Sc to 4 Sc and 1 Si": 4, "C to 1 Sc; H to 1 Sc; Sc to 2 Sc and 1 Si": 1, "C to 1 Sc; H to 1 Sc; Sc to 3 Sc and 1 Si": 1, "Sc to 2 Sc and 1 Si": 1}, "bonds_to_the_slab_Å": {"C–Sc": "2.46 to 2.72", "H–Sc": "2.07 to 2.27", "Sc–Sc": "3.13 to 3.71", "Sc–Si": "2.62 to 2.89"}, "to_the_nearest_other_copy_Å": "2.38 to 3.10", "contacts_of_bonding_length_between_copies": {"C–Sc": 10, "Sc–Sc": 5, "H–Sc": 6}, "mean_bader_charge_e": 0.09, "work_function_eV": 3.11, "moment_of_the_cell_μB": 0.78, "largest_move_of_a_slab_atom_Å": 0.18, "structure_Å": "Sc 2.01 11.03 2.33; C -0.22 11.28 3.48; C -0.08 12.25 2.43; C 1.01 13.14 2.84; C 1.49 12.67 4.10; C 0.74 11.53 4.47; Sc 4.39 8.08 2.04; C 4.29 11.15 4.80; C 4.08 11.45 3.41; C 4.82 10.48 2.57; C 5.39 9.56 3.58; C 5.04 10.00 4.91; Sc 3.22 3.21 2.42; C 2.03 2.85 4.63; C 1.50 1.93 3.72; C 0.88 2.65 2.65; C 1.05 4.08 2.91; C 1.76 4.16 4.17; Sc 12.09 3.66 2.21; C 10.84 5.15 3.65; C 11.41 4.18 4.51; C 10.83 2.92 4.20; C 9.88 3.11 3.17; C 9.90 4.49 2.80; Sc 7.37 9.83 2.25; C 9.77 9.24 2.68; C 8.99 8.64 3.71; C 8.43 9.68 4.49; C 8.82 10.93 3.92; C 9.68 10.65 2.83; Sc 6.13 5.35 2.37; C 6.31 6.30 4.73; C 7.33 5.33 4.56; C 6.73 4.07 4.41; C 5.32 4.24 4.46; C 5.06 5.63 4.67; Sc 1.63 6.28 2.16; C 1.01 8.53 2.33; C 2.13 8.42 3.28; C 1.65 7.68 4.41; C 0.32 7.30 4.18; C -0.10 7.81 2.92"}}, {"copies": 8, "per_nm²": 5.0, "each_further_copy_eV": {"rev-vdW-DF2": 5.37, "r²SCAN+rVV10": 6.09, "optB88-vdW": 5.34, "RPBE": 8.58, "range": "3.24 eV, 51% of their mean size (0.75 eV without RPBE)", "signs": "agree"}, "mean_of_all_copies_eV": {"rev-vdW-DF2": 4.16, "r²SCAN+rVV10": 4.79, "optB88-vdW": 4.06, "RPBE": 6.11}, "in_rev-vdW-DF2": {"copies_by_their_bonds": {"C to 1 Sc; H to 1 Sc; Sc to 2 Sc and 1 Si": 3, "C to 1 Sc; H to 1 Sc; Sc to 4 Sc and 1 Si": 1, "Sc to 1 Sc": 1, "C to 1 Sc (×2); H to 1 Sc; Sc to 4 Sc and 1 Si": 1, "C to 1 Sc (×2); H to 1 Sc (×2); Sc to 4 Sc and 1 Si": 1, "C to 1 Sc (×2); H to 1 Sc (×2); Sc to 2 Sc and 1 Si": 1}, "bonds_to_the_slab_Å": {"C–Sc": "2.37 to 2.78", "H–Sc": "1.90 to 2.27", "Sc–Sc": "3.06 to 3.62", "Sc–Si": "2.66 to 3.16"}, "to_the_nearest_other_copy_Å": "2.25 to 2.48", "contacts_of_bonding_length_between_copies": {"Sc–Sc": 5, "C–Sc": 14, "H–Sc": 3}, "mean_bader_charge_e": -0.05, "work_function_eV": 2.83, "largest_move_of_a_slab_atom_Å": 0.19, "structure_Å": "Sc 4.53 8.01 2.29; C 4.82 9.00 4.58; C 3.44 8.97 4.25; C 3.25 9.79 3.11; C 4.53 10.31 2.70; C 5.49 9.83 3.65; Sc 12.28 4.33 2.42; C 11.06 3.21 4.30; C 10.52 2.81 3.02; C 9.94 4.00 2.32; C 10.13 5.08 3.32; C 10.80 4.57 4.49; Sc 8.50 2.08 2.20; C 6.18 2.20 2.57; C 6.80 3.09 3.54; C 7.55 2.30 4.47; C 7.44 0.95 4.11; C 6.51 0.84 3.01; Sc 4.25 0.03 3.48; C 4.64 1.31 5.59; C 4.14 0.04 5.96; C 2.81 -0.07 5.50; C 2.49 1.13 4.80; C 3.62 1.99 4.87; Sc 1.28 6.13 2.15; C 1.83 3.84 2.54; C 0.99 4.25 3.66; C 1.72 5.21 4.43; C 2.96 5.43 3.83; C 3.06 4.61 2.64; Sc 7.83 5.23 2.59; C 6.96 7.30 2.46; C 7.98 7.46 3.49; C 7.65 6.73 4.65; C 6.43 6.08 4.46; C 5.91 6.47 3.16; Sc 14.51 0.40 2.28; C 13.38 -0.55 4.43; C 13.99 -1.59 3.66; C 13.35 -1.61 2.32; C 12.39 -0.46 2.34; C 12.44 0.12 3.66; Sc -1.61 9.53 2.34; C -0.69 8.55 4.54; C 0.25 9.20 3.66; C 0.37 8.27 2.46; C -0.80 7.24 2.56; C -1.35 7.51 3.92"}}], "denser_layers": "With 9 copies PET-MAD's relaxations left no such layer: a copy broke up (17 starts); a copy rose out of contact with the slab (8 starts); two copies came within bonding distance (7 starts). DFT didn't try that count. So the last row is where the search ended, and a real layer may saturate before or after it.", "unevenness": "In rev-vdW-DF2 these counts lie above patches of a thinner and a denser layer: 2 (0.49 eV a cell), 3 (0.41 eV a cell). Either the copies gather into islands, or the cell or the search missed a lower arrangement.", "whether_the_methods_agree_on_further_copies": {"margin_eV": 0.05, "on_each_member's_sign": {"agree": 8, "disagree": 0}, "on_each_pair's_order": {"agree": 22, "disagree": 3, "too_close_to_tell": 3}}, "run_times": ["a search for a fragment's layers with the learned potential PET-MAD (209 atoms): 4,944 s on 16 vCPUs (Intel Xeon).", "anneals by molecular dynamics, and relaxations with a learned potential, and not DFT, 8 runs (99 to 176 atoms): 102 to 139 s each on one shared H100.", "relaxations with a learned potential, and not DFT, 8 runs (99 to 176 atoms): 2 to 4 s each on one shared H100.", "rev-vdW-DF2 relaxation of a slab in our DFT code, 35 runs (88 to 176 atoms): 45 to 4,560 s each on 16 vCPUs (AMD EPYC, Intel Xeon).", "rev-vdW-DF2 single point on a slab in our DFT code, with a search for lower electronic states, 10 runs (88 to 176 atoms): 34 to 1,949 s each on 16 vCPUs (AMD EPYC, Intel Xeon).", "r²SCAN+rVV10 single point on a slab in our DFT code, with a search for lower electronic states, 9 runs (88 to 176 atoms): 162 to 2,087 s each on 16 vCPUs (AMD EPYC, Intel Xeon).", "optB88-vdW single point on a slab in our DFT code, with a search for lower electronic states, 9 runs (88 to 176 atoms): 49 to 419 s each on 16 vCPUs (AMD EPYC, Intel Xeon).", "RPBE single point on a slab in our DFT code, with a search for lower electronic states, 9 runs (88 to 176 atoms): 31 to 960 s each on 16 vCPUs (AMD EPYC, Intel Xeon)."]}